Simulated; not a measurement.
{"formula": "Pb3AlF9·H2O", "space_group": "P-1", "property": "relaxed structure and formation energy", "method": {"name": "r²SCAN", "program": "dft", "known_error": "On oxides and halides in our tests, it missed measured formation enthalpies by 0.07 eV per atom and volumes by 1% on average. Its competing phases and elements may have used any of our builds. Put on one zero, their energies agreed within 0.13 meV per atom in nine of ten, but about one magnetic run in fifty ended in another state."}, "notes": ["The values with spin–orbit coupling rest on a further run, with no atom moved. All the others leave it out. In our tests on four compounds of Pb, formation energies lay 0.12 eV per atom below measured enthalpies on average without the coupling, and 0.03 below with it.", "The hull is built from a list of measured and predicted phases of these elements, in the same method. Most of those were relaxed by a learned potential and then loosely by DFT, which in a few left the potential's cell as it was.", "Without spin–orbit coupling, which lowers free atoms of Tl, Pb, Bi and Po, the cohesive energy is too high.", "A label such as Pb1 counts that element's sites, in the structure's order.", "Our list of phases has no other structure of this formula, so none was compared.", "The gap of a halide in r²SCAN is typically 25 to 35% too narrow, by our tests.", "With spin–orbit coupling a gap in r²SCAN is usually too narrow, so it needn't be nearer the real one than the gap without."], "values": {"formation_energy_eV_per_atom": -2.622, "energy_above_hull_meV_per_atom": 0, "cohesive_energy_eV_per_atom": 4.34, "band_gap_eV": 5.32, "gap_is_direct": false, "least_direct_gap_eV": 5.37, "density_g_per_cm3": 6.73, "volume_Å3_per_atom": 12.91, "magnetic_order": "none", "formation_energy_with_spin_orbit_eV_per_atom": -2.549, "band_gap_with_spin_orbit_eV": 4.82, "least_direct_gap_with_spin_orbit_eV": 4.82, "dimensions_of_bonding": 3, "is_polar": false, "nearest_neighbours_Å": {"O–H": 0.98, "H–F": 1.66, "Al–F": 1.79, "Pb–F": 2.41}, "neighbours": {"Pb1": "6 F at 2.45 to 2.67 Å and 2 O at 2.65 and 2.68 Å", "Pb2": "7 F at 2.41 to 2.67 Å [1 more F at 3.05 Å]", "Pb3": "8 F at 2.44 to 2.93 Å [1 more F at 3.16 Å]", "Al": "6 F at 1.79 to 1.84 Å [AlF₆ octahedron, angles 86 to 93°]", "O": "2 H at 0.98 Å (106° apart) and 2 Pb at 2.65 and 2.68 Å (Pb–O–Pb 109°)", "H1 and H2": "1 O at 0.98 Å, facing 1 F at 1.66 to 1.74 Å (O–H···F 158 to 173°)", "F1": "4 Pb at 2.44 to 2.53 Å", "F2 and F6": "1 H at 1.66 to 1.74 Å (bonded to another atom), 1 Al at 1.79 to 1.82 Å and 1 Pb at 2.53 to 2.67 Å (Al–F–Pb 145 to 148°)", "F3, F5 and F7": "1 Al at 1.82 to 1.84 Å and 2 Pb at 2.45 to 2.70 Å", "F4": "3 Pb (2 at 2.47 and 1 at 2.51 Å)", "F8": "1 Al at 1.80 Å and 2 Pb at 2.56 and 2.93 Å", "F9": "4 Pb at 2.41 to 2.61 Å"}, "shortest_distances_of_other_pairs_Å": {"Pb–Al": 3.7, "Pb–Pb": 3.85}, "lowest_mixture_of_other_formulas": [{"formula": "Pb3Al2F12", "space_group": "P2_1/c", "share_of_atoms": 0.531, "formation_energy_eV_per_atom": -3.201, "structure_is_from": "the Materials Project"}, {"formula": "PbF2", "space_group": "Fm-3m", "share_of_atoms": 0.281, "formation_energy_eV_per_atom": -2.557, "structure_is_from": "the Materials Project"}, {"formula": "H2O", "space_group": "Cmc2_1", "share_of_atoms": 0.188, "formation_energy_eV_per_atom": -1.045, "structure_is_from": "the Materials Project"}], "energy_above_that_mixture_meV_per_atom": -7}, "measured": ["Measured at an unlisted temperature: a = 5.664 Å, b = 5.866 Å, c = 12.704 Å, α = 98.72°, β = 94.02° and γ = 90.68° (Kampf et al., American Mineralogist, 2011; COD 9014374). The relaxed volume is 0.7% smaller. In the measured cell, the relaxed fractional coordinates put every atom within 0.25 Å of its measured place.", "Measured: volume 13.00 Å³/atom (diffraction)."], "structure": {"cell": {"a": 5.645, "b": 5.87, "c": 12.663, "alpha": 99.12, "beta": 93.82, "gamma": 90.72}, "sites": [["Pb", "2i", 0.1884, 0.3775, 0.1343], ["Pb", "2i", 0.2301, 0.989, 0.3834], ["Pb", "2i", 0.2533, 0.5557, 0.6192], ["Al", "2i", 0.3011, 0.1218, 0.8074], ["O", "2i", 0.1605, 0.7207, 0.0174], ["H", "2i", 0.1, 0.8395, 0.0717], ["H", "2i", 0.3287, 0.7603, 0.0144], ["F", "2i", -0.0036, 0.2595, 0.51], ["F", "2i", 0.0256, 0.9842, 0.8336], ["F", "2i", 0.1292, 0.3775, 0.7919], ["F", "2i", 0.1617, 0.369, 0.3278], ["F", "2i", 0.231, 0.0185, 0.664], ["F", "2i", 0.3687, 0.2184, 0.9474], ["F", "2i", 0.4422, 0.7234, 0.2283], ["F", "2i", 0.4654, 0.8616, 0.8076], ["F", "2i", 0.4956, 0.2506, 0.5033]], "relaxed_in": "r²SCAN", "before_relaxation": {"source": "a measured one from the Crystallography Open Database", "space_group": "P-1", "cell": {"a": 5.664, "b": 5.866, "c": 12.704, "alpha": 98.72, "beta": 94.02, "gamma": 90.68}, "sites": [["Pb", "2i", 0.1953, 0.3831, 0.1353], ["Pb", "2i", 0.2253, 0.9887, 0.3821], ["Pb", "2i", 0.2675, 0.5475, 0.6175], ["Al", "2i", 0.294, 0.1181, 0.8082], ["O", "2i", 0.1621, 0.7257, 0.0128], ["H", "2i", 0.097, 0.838, 0.055], ["H", "2i", 0.314, 0.753, 0.009], ["F", "2i", 0.0004, 0.257, 0.5076], ["F", "2i", 0.0192, 0.9752, 0.8306], ["F", "2i", 0.1158, 0.3676, 0.7863], ["F", "2i", 0.2058, 0.3717, 0.329], ["F", "2i", 0.2369, 0.0094, 0.6661], ["F", "2i", 0.3488, 0.2199, 0.9455], ["F", "2i", 0.4514, 0.7255, 0.226], ["F", "2i", 0.4587, 0.8635, 0.817], ["F", "2i", 0.4993, 0.2525, 0.5047]]}}, "notes_on_the_results": {"notes": ["DFT reaches this structure both by itself and after a learned potential has taken the relaxation's first steps. No distortion of lower symmetry was looked for, except any that an order of spins or orbitals brings, so the crystal may be unstable against one.", "Through its 2 O and 6 F, Pb1 shares edges with 2 Pb, and corners with 3 Pb and 5 Al. Through its 7 F, Pb2 shares a face with 1 Pb, edges with 4 Pb, and corners with 5 Pb and 2 Al. Through its 8 F, Pb3 shares a face with 1 Pb, edges with 5 Pb and 1 Al, and corners with 4 Pb and 1 Al. Through its 6 F, Al shares an edge with 1 Pb, and corners with 8 Pb.", "The formation energy is relative to fcc Pb, fcc Al, O₂ molecules, H₂ molecules and F₂ molecules.", "The relaxed crystal is itself among the listed phases, one from the Materials Project, and the Materials Project or the COD lists a sample in its space group.", "No moments survive from a start with parallel spins.", "The band gap is indirect, from the zone-boundary point k = (0.5, 0.5, −0.5) to the zone-boundary point k = (0, 0, 0.5). The least direct gap lies at the zone-boundary point k = (0, 0, 0.5). Here k is in the reciprocal axes of the conventional cell."]}, "run_times": {"relaxation_and_ground_state": ["The learned potential PET-MAD, first guess at the structure, which DFT may not use (32 atoms): 23 s on 4 vCPUs (AMD EPYC).", "r²SCAN single point, 2 runs (32 atoms, 24 k-points, spin-polarised): 10 to 12 s each on 16 vCPUs (AMD EPYC).", "r²SCAN single point (32 atoms, 18 k-points): 17 s on 4 vCPUs (AMD EPYC).", "r²SCAN relaxation, 3 runs (32 atoms): from 20 s (18 k-points, 10 steps) to 24 s (24 k-points, 11 steps) on 16 vCPUs (AMD EPYC), summing to 64 s.", "r²SCAN single point with band energies, 2 runs (32 atoms, 24 k-points): 15 s (bands at 45 k-points) and 18 s (bands at 107 k-points) on 16 vCPUs (AMD EPYC).", "r²SCAN+SOC single point with band energies, 2 runs (32 atoms, 18 k-points): 32 s (bands at 11 k-points) and 45 s (with a search for the band edges over many further k-points) on 16 vCPUs (AMD EPYC).", "Together these used 55 vCPU-minutes."]}}